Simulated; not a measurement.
{"formula": "Rb3NbTe3Se", "space_group": "R3m", "property": "relaxed structure and formation energy", "method": {"name": "r²SCAN+rVV10", "program": "dft"}, "notes": ["A learned potential took the relaxation's first steps, and DFT finished it. No distortion of lower symmetry was looked for, except any that an order of spins or orbitals brings, so the crystal may be unstable against one.", "The values with spin–orbit coupling rest on a further run, with no atom moved. All the others leave it out.", "The hull is built from a list of measured and predicted phases of these elements, in the same method. Most of those were relaxed by a learned potential and then loosely by DFT, which in a few left the potential's cell as it was.", "In our tests the cohesive energies of 22 transition metals missed by 0.4 eV per atom on average, and a compound carries its elements' errors in proportion.", "The formation energy is relative to bcc Rb, bcc Nb, trigonal Te and trigonal Se.", "Our list of phases has no other structure of this formula, so none was compared.", "The gap in r²SCAN+rVV10 is typically 20 to 30% too narrow, by our tests.", "With spin–orbit coupling a gap in r²SCAN+rVV10 is usually too narrow, so it needn't be nearer the real one than the gap without."], "caution": "Some of these results are doubtful; see the notes after them.", "structure": {"cell": {"a": 12.4, "c": 7.259}, "sites": [["Rb", "9b", 0.1542, 0.8458, 0], ["Nb", "3a", 0, 0, 0.6261], ["Te", "9b", 0.117, 0.883, 0.5126], ["Se", "3a", 0, 0, 0.9527]], "relaxed_in": "r²SCAN+rVV10", "before_relaxation": {"source": "a calculated one from the Open Quantum Materials Database", "space_group": "R3m", "cell": {"a": 12.663, "c": 7.387}, "sites": [["Rb", "9b", 0.153, 0.847, 0], ["Nb", "3a", 0, 0, 0.6182], ["Te", "9b", 0.1157, 0.8843, 0.5084], ["Se", "3a", 0, 0, 0.941]]}}, "values": {"formation_energy_eV_per_atom": -1.044, "energy_above_hull_meV_per_atom": 34, "cohesive_energy_eV_per_atom": 3.48, "band_gap_eV": 1.42, "gap_is_direct": true, "least_direct_gap_eV": 1.42, "density_g_per_cm3": 4.18, "volume_Å3_per_atom": 40.28, "magnetic_order": "none", "formation_energy_with_spin_orbit_eV_per_atom": -1.041, "band_gap_with_spin_orbit_eV": 1.32, "least_direct_gap_with_spin_orbit_eV": 1.32, "dimensions_of_bonding": 3, "is_polar": true, "nearest_neighbours_Å": {"Nb–Se": 2.37, "Nb–Te": 2.64, "Rb–Se": 3.33}, "neighbours": {"Rb": "1 Se at 3.33 Å, 6 Te (3 at 3.63, 1 at 3.81 and 2 at 4.29 Å) and 2 Nb at 4.28 and 4.40 Å", "Nb": "1 Se at 2.37 Å and 3 Te at 2.64 Å [NbSeTe₃ tetrahedron]", "Te": "1 Nb at 2.64 Å and 6 Rb (3 at 3.63, 1 at 3.81 and 2 at 4.29 Å)", "Se": "1 Nb at 2.37 Å and 3 Rb at 3.33 Å"}, "lowest_mixture_of_other_formulas": [{"formula": "Rb3NbTe4", "space_group": "Pnma", "share_of_atoms": 0.75, "formation_energy_eV_per_atom": -0.991, "structure_is_by_analogy": true}, {"formula": "Rb3NbSe4", "space_group": "Pnma", "share_of_atoms": 0.25, "formation_energy_eV_per_atom": -1.34, "structure_is_by_analogy": true}], "energy_above_that_mixture_meV_per_atom": 34}, "notes_on_the_results": {"notes": ["In a separate calculation of its elastic constants at 0 K, a strain lowered the structure's energy, so it came out mechanically unstable. These values are for it undistorted.", "The relaxed crystal is itself among the listed phases, one from OQMD.", "No moments survive from a start with parallel spins.", "The band gap is direct, at the zone-boundary point k = (0, 1, 0.5). Here k is in the reciprocal axes of the conventional cell."], "on_the_method": {"known_error": "On compounds with a large volume per atom in our tests, it missed measured formation enthalpies by 0.06 eV per atom and volumes by 1.7% on average. Its competing phases and elements may have used any of our builds. Put on one zero, their energies agreed within 0.13 meV per atom in nine of ten, but about one magnetic run in fifty ended in another state."}}, "run_times": {"relaxation_and_ground_state": ["The learned potential PET-MAD, first guess at the structure, which DFT may not use (8 atoms): 12 s on 4 vCPUs (Intel Xeon).", "r²SCAN+rVV10 single point, 2 runs (8 atoms, 3×3×3 k-mesh): 8 s (spin-polarised) and 10 s on 4 vCPUs (Intel Xeon 6975P-C).", "r²SCAN+rVV10 relaxation, 2 runs (8 atoms): 11 s (3×3×3 k-mesh, 7 steps) and 11 s (5×5×5 k-mesh, 2 steps) on 4 vCPUs (AMD EPYC 9R45).", "r²SCAN+rVV10 single point with band energies, 2 runs (8 atoms, 28 k-points): 10 s (bands at 3 k-points) and 29 s (bands at 33 k-points) on 4 vCPUs (Intel Xeon).", "r²SCAN+rVV10+SOC single point with band energies, 2 runs (8 atoms, 3×3×3 k-mesh): 26 s (with a search for the band edges over many further k-points) and 32 s (bands at 9 k-points) on 4 vCPUs (Intel Xeon 6975P-C).", "Together these used 9.9 vCPU-minutes."]}}